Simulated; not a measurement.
{"material": "amorphous Ge₃₉S₆₁", "nominal_atomic_percent": {"Ge": 39.0, "S": 61.0}, "how_its_cells_were_made": "A learned potential (a NEP) cooled 6 melts of about 100 atoms (starting temperature 1200 K) at 0.7 K/ps, under 0.3 GPa, and another, PET-MAD, annealed them. VASP, in r²SCAN+rVV10 without spin, then relaxed each glass's atoms and volume at 0 K. The melts were cooled under a load, which was chosen to bring six trial glasses near their measured densities. So fast a quench leaves more disorder than a real glass has, and the composition may really crystallise or unmix.", "cell": "Number 6 of 6. One cell's values scatter about the glass's.", "atoms_in_the_cell": {"Ge": 39, "S": 61}, "structure": {"method": "A learned potential's quench, last relaxed in r²SCAN+rVV10 by our DFT code.", "cubic_cell_side_angstrom": 13.59, "positions_angstrom": {"Ge": [[2.31, 12.12, 13.14], [8.01, 13.42, 3.54], [7.76, 8.83, 1.74], [12.54, 11.57, 4.89], [12.79, 12.49, 12.42], [1.91, 8.04, 10.09], [5.42, 12.65, 7.61], [1.03, 9.31, 2.73], [4.88, 2.04, 9.78], [0.68, 1.07, 4.55], [4.2, 4.83, 4.98], [10.43, 11.02, 10.58], [9.98, 2.79, 4.41], [6.56, 4.27, 12.67], [7.07, 1.11, 0.5], [0.08, 7.37, 0.11], [11.42, 0.73, 10.02], [12.6, 4.07, 9.74], [3.37, 1.85, 6.66], [4.24, 9.37, 7.88], [9.38, 11.32, 3.47], [12.09, 8.2, 5.72], [10.39, 5.93, 3.66], [4.2, 5.86, 8.55], [6.33, 7.83, 5.59], [2.42, 8.23, 13.5], [8.87, 9.54, 5.26], [9.42, 3.32, 8.53], [7.85, 9.92, 9.36], [7.31, 8.74, 11.85], [4.89, 12.79, 1.69], [12.24, 6.76, 11.71], [9.33, 13.24, 6.91], [3.9, 2.1, 13.09], [5.98, 4.25, 9.36], [11.75, 5.21, 6.65], [2.3, 6.08, 2.32], [1.03, 0.97, 1.62], [8.62, 6.68, 0.88]], "S": [[0.25, 12.53, 0.88], [6.92, 5.18, 1.04], [11.49, 0.74, 12.26], [1.68, 2.13, 13.43], [7.64, 2.34, 12.32], [6.85, 9.34, 3.69], [10.82, 3.12, 6.77], [0.96, 10.74, 4.43], [9.22, 10.47, 1.39], [6.28, 0.87, 8.5], [11.39, 12.31, 3.17], [0.46, 5.48, 1.28], [4.77, 11.18, 9.15], [13.35, 8.29, 10.32], [10.09, 9.14, 9.54], [4.32, 4.13, 12.37], [9.3, 1.17, 9.24], [12.82, 8.93, 1.55], [13.5, 4.71, 11.61], [9.1, 7.47, 12.45], [1.91, 7.63, 3.88], [10.57, 5.73, 1.43], [13.08, 1.97, 2.85], [13.05, 1.93, 9.18], [11.36, 10.4, 6.37], [2.07, 9.04, 8.11], [7.12, 5.46, 10.88], [5.05, 1.81, 1.41], [2.35, 0.25, 3.25], [13.51, 5.15, 7.99], [10.41, 4.52, 10.08], [8.7, 4.77, 4.42], [2.55, 5.88, 10.05], [3.83, 6.82, 0.89], [7.4, 11.86, 6.82], [11.48, 10.72, 12.54], [10.39, 8.17, 3.87], [5.08, 2.87, 5.64], [6.18, 9.16, 0.14], [2.63, 10.08, 1.25], [4.46, 0.66, 11.51], [3.57, 13.21, 6.42], [2.83, 4.19, 3.33], [5.52, 6.26, 4.02], [7.53, 4.09, 7.71], [6.69, 12.6, 0.17], [5.85, 13.08, 3.75], [5.48, 7.71, 8.76], [1.0, 12.11, 11.23], [12.38, 5.2, 4.48], [8.64, 1.42, 2.02], [2.94, 2.43, 8.77], [13.22, 13.38, 6.03], [1.38, 2.61, 5.96], [3.27, 9.06, 11.6], [3.03, 5.74, 6.65], [10.53, 6.96, 7.09], [8.33, 1.26, 5.38], [11.76, 12.28, 9.24], [8.37, 11.76, 10.77], [4.66, 9.58, 5.77]]}}, "density": {"method": "The volume that VASP's r²SCAN+rVV10 gave after the learned potential's quench.", "known_error": "It was about 4% under the measured density in 32 chalcogenide glasses and films.", "g_per_cm3": 3.17}, "thermal_conductivity": {"method": "Calculated by the harmonic theory of Allen and Feldman, in r²SCAN+rVV10 without spin, by our plane-wave PAW DFT code. That relaxed the cell's atoms again at its volume, to 0.003 eV/Å, and found its force constants by perturbation theory, at 300 eV and Γ. They were interpolated to 4×4×4 wavevectors, with the long-ranged forces of the Born charges. A mode's diffusivity sums its couplings to the others by the heat flux, and we gave that sum's delta function a Gaussian's standard deviation of 0.58 meV, which is four spacings of the lower half of the modes. The modes have Bose–Einstein statistics, and the structure is frozen at every temperature. Anharmonicity, the long free paths of sound waves, any electrons' heat and a film's interfaces are left out.", "known_error": "It usually reads low, and it failed its check on changes. For about 35 chalcogenide glasses and films at room temperature, it gave a median of about 0.75 of the measured value, and 0.6 to 1.15 for eight in ten. Most bulk selenides read about 0.7, as did Ge₂Sb₂Te₅, the best-measured film, while one laboratory's films and two Te-rich glasses mostly read high. It followed the changes among bulk Ge–Ga–Se glasses, but among like tellurides it did worse than assuming none. Other temperatures are unchecked, and many such glasses soften or crystallise below 600 K.", "at_300_k_w_per_m_k": 0.248, "along_x_y_and_z_at_300_k_w_per_m_k": [0.21, 0.274, 0.261], "by_temperature_w_per_m_k": {"100 K": 0.195, "150 K": 0.221, "200 K": 0.235, "250 K": 0.243, "300 K": 0.248, "400 K": 0.253, "500 K": 0.256, "600 K": 0.258}}, "dielectric_response": {"method": "Perturbation theory in r²SCAN+rVV10 by our DFT code, on one shifted k-point, with the ions' part from the harmonic modes at Γ. One soft mode can dominate that part in a cell.", "known_error": "These weren't checked against measurements, and defect levels in a quenched cell's gap can inflate them. In 99 chalcogenide cells the electronic constant was a median 6% above that of a method in VASP, and the static one 9%.", "electronic_dielectric_constant": 5.96, "static_dielectric_constant": 9.6, "mean_born_charges_e": {"Ge": 2.42, "S": -1.55}}, "run_times": ["r²SCAN+rVV10 relaxation, perturbation theory with a field and Allen–Feldman sums in our DFT code (100 atoms): 554 s on 16 vCPUs (AMD EPYC)."]}